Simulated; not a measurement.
{"formula": "NiRh2Pt", "space_group": "P4/mmm", "property": "relaxed structure and formation energy", "method": {"name": "r²SCAN", "program": "dft", "known_error": "On magnetic metals in our tests, it missed measured formation enthalpies by 0.08 eV per atom and volumes by 2% on average. Its competing phases and elements may have used any of our builds. Put on one zero, their energies agreed within 0.13 meV per atom in nine of ten, but about one magnetic run in fifty ended in another state."}, "notes": ["A learned potential took the relaxation's first steps, and DFT finished it. No distortion of lower symmetry was looked for, except any that an order of spins or orbitals brings, so the crystal may be unstable against one.", "The values with spin–orbit coupling rest on a further run, with no atom moved and the spins started along c. All the others leave it out.", "The hull is built from a list of measured and predicted phases of these elements, in the same method. Most of those were relaxed by a learned potential and then loosely by DFT, which in a few left the potential's cell as it was.", "In our tests the cohesive energies of 22 transition metals missed by 0.4 eV per atom on average, and a compound carries its elements' errors in proportion.", "The states at the Fermi level are averaged over about 0.1 eV.", "The formation energy is relative to ferromagnetic fcc Ni, fcc Rh and fcc Pt.", "Our list of phases has no other structure of this formula, so none was compared.", "r²SCAN can give a metal moments that are too large, or that the real one lacks, and can choose the wrong order."], "structure": {"cell": {"a": 3.765, "c": 3.811}, "sites": [["Ni", "1a", 0, 0, 0], ["Rh", "2e", 0, 0.5, 0.5], ["Pt", "1c", 0.5, 0.5, 0]], "relaxed_in": "r²SCAN", "before_relaxation": {"source": "a calculated one from the Alexandria database", "space_group": "P4/mmm", "cell": {"a": 3.809, "c": 3.84}, "sites": [["Ni", "1a", 0, 0, 0], ["Rh", "2e", 0, 0.5, 0.5], ["Pt", "1c", 0.5, 0.5, 0]]}}, "values": {"formation_energy_eV_per_atom": -0.034, "energy_above_hull_meV_per_atom": 32, "cohesive_energy_eV_per_atom": 5.34, "band_gap_eV": 0.0, "states_at_fermi_level_per_eV_per_atom": 1.03, "unenhanced_sommerfeld_coefficient_mJ_per_K2_per_mol_of_atoms": 2.42, "density_g_per_cm3": 14.13, "volume_Å3_per_atom": 13.5, "magnetic_order": "ferromagnetic", "kind_of_order_is_decided_in_this_method": true, "net_moment_μB_per_formula_unit": 2.27, "formation_energy_with_spin_orbit_eV_per_atom": -0.036, "band_gap_with_spin_orbit_eV": 0.0, "states_at_fermi_level_with_spin_orbit_per_eV_per_atom": 1.01, "dimensions_of_bonding": 3, "is_polar": false, "nearest_neighbours_Å": {"Ni–Pt": 2.66, "Rh–Rh": 2.66}, "neighbours": {"Ni": "4 Pt at 2.66 Å and 8 Rh at 2.68 Å [cuboctahedron]", "Rh": "4 Rh at 2.66 Å, 4 Ni at 2.68 Å and 4 Pt at 2.68 Å [cuboctahedron]", "Pt": "4 Ni at 2.66 Å and 8 Rh at 2.68 Å [cuboctahedron]"}, "shortest_distances_of_other_pairs_Å": {"Ni–Ni": 3.76, "Pt–Pt": 3.76}, "lowest_mixture_of_other_formulas": [{"formula": "NiPt", "space_group": "P4/mmm", "share_of_atoms": 0.5, "formation_energy_eV_per_atom": -0.132, "structure_is_from": "the Materials Project"}, {"formula": "Rh", "share_of_atoms": 0.5}], "energy_above_that_mixture_meV_per_atom": 32}, "run_times": {"relaxation_and_ground_state": ["The learned potential PET-OMat, first guess at the structure, which DFT may not use (4 atoms): 10 s on 4 vCPUs (AMD EPYC).", "r²SCAN single point, 15 runs: from 5 s (4 atoms, 588 k-points, light settings) to 24 s (8 atoms, 800 k-points, spin-polarised) on 4 vCPUs (AMD EPYC), summing to 3.1 min.", "r²SCAN single point (8 atoms, 384 k-points, spin-polarised, light settings): 35 s on 16 vCPUs (AMD EPYC).", "r²SCAN relaxation (4 atoms, 686 k-points, spin-polarised, 4 steps): 25 s on 4 vCPUs (Intel Xeon).", "r²SCAN relaxation, 2 runs (spin-polarised, 4 steps): 12 s (8 atoms, 800 k-points) and 20 s (4 atoms, 3,920 k-points) on 16 vCPUs.", "r²SCAN single point with band energies (4 atoms, 3,920 k-points, bands at 354 k-points, spin-polarised): 11 s on 16 vCPUs (AMD EPYC).", "r²SCAN single point with density of states (4 atoms, 2,662 k-points, spin-polarised): 21 s on 4 vCPUs (AMD EPYC).", "r²SCAN+SOC single point with density of states (4 atoms, 2,662 k-points): 25 s on 16 vCPUs (AMD EPYC).", "Together these used 44 vCPU-minutes."]}}